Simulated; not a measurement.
{"formula": "Cd4SeS3", "space_group": "Pmn2_1", "property": "dielectric response", "method": {"name": "r²SCAN perturbation theory for the field, and r²SCAN+rVV10 finite displacements for the vibrations, at 0 K", "program": "dft", "known_error": "In our tests against measurements, in r²SCAN, electronic permittivities of main-group and closed-shell compounds were typically 4% too high (65 crystals), and static ones under 20 were 4% off (85, mostly measured at room temperature)."}, "notes": ["In our tests on crystals that have gaps under 1.5 eV and no Pb or Bi, the electronic permittivity was up to 40% off.", "The indices and the reflectance, at normal incidence, hold well below the gap and above the vibrations, and the polarisability is by Clausius and Mossotti's relation. A single permittivity is a mean over directions, and the single index and the reflectance follow from the mean electronic permittivity. The principal indices are listed lowest first, and the birefringence is their spread.", "Tensors have x along a and y in the plane of a and b, and a Born tensor is that of the atom at its site's listed position, with a row for each direction of the field. An element's sites are numbered in the structure's order.", "The listed frequencies are harmonic, at Γ and transverse, with each degenerate set given once. Stability away from Γ wasn't calculated.", "The static permittivity is for a cell that keeps its shape, so it leaves out any part from a piezoelectric strain.", "The remaining notes are on the crystal's structure and ground state.", "The gap in r²SCAN+rVV10 is typically 20 to 30% too narrow, by our tests."], "caution": "Some of these results are doubtful; see the notes after them.", "structure": {"cell": {"a": 8.371, "b": 7.25, "c": 6.812}, "sites": [["Cd", "2a", 0, 0.163, 0], ["Cd", "2a", 0, 0.8217, 0.4838], ["Cd", "4b", 0.2439, 0.6624, 0.9828], ["Se", "2a", 0, 0.1649, 0.6116], ["S", "2a", 0, 0.8295, 0.1113], ["S", "4b", 0.2491, 0.3342, 0.1104]], "relaxed_in": "r²SCAN+rVV10", "starting_structure": "a calculated one from the Alexandria database"}, "values": {"static_permittivity": 8.98, "electronic_permittivity": 5.63, "ionic_permittivity": 3.35, "refractive_index": 2.37, "principal_refractive_indices": [2.365, 2.368, 2.384], "birefringence": 0.019, "reflectance_below_the_gap": 0.166, "electronic_polarisability_Å3_per_formula_unit": 29.9, "static_permittivity_tensor": [[8.78, 0, 0], [0, 8.8, 0], [0, 0, 9.35]], "electronic_permittivity_tensor": [[5.59, 0, 0], [0, 5.61, 0], [0, 0, 5.68]], "born_charges_e": [{"site": "Cd1", "mean": 2.19, "tensor": [[2.14, 0, 0], [0, 2.12, 0], [0, 0, 2.31]]}, {"site": "Cd2", "mean": 2.17, "tensor": [[2.14, 0, 0], [0, 2.16, 0.01], [0, 0.02, 2.2]]}, {"site": "Cd3", "mean": 2.17, "tensor": [[2.15, 0.02, 0.02], [0.01, 2.16, 0], [0.02, 0.01, 2.21]]}, {"site": "Se", "mean": -2.01, "tensor": [[-1.96, 0, 0], [0, -1.98, 0.01], [0, 0.02, -2.08]]}, {"site": "S1", "mean": -2.23, "tensor": [[-2.2, 0, 0], [0, -2.2, -0.05], [0, 0.02, -2.29]]}, {"site": "S2", "mean": -2.23, "tensor": [[-2.21, -0.05, 0.04], [0, -2.2, 0.03], [-0.02, 0, -2.28]]}], "infrared_active_frequencies_cm-1": [37, 47, 52, 56, 57, 57, 65, 65, 68, 69, 114, 124, 130, 132, 135, 140, 176, 179, 180, 181, 182, 245, 249, 251, 256, 260, 266, 274, 277, 284, 284, 285, 289, 291, 295], "permittivity_that_each_adds": [0.0, 0.0, 0.0, 0.0, 0.0, 0.0, 0.0, 0.0, 0.0, 0.0, 0.0, 0.0, 0.0, 0.0, 0.0, 0.0, 0.55, 0.03, 0.44, 0.02, 0.44, 0.64, 0.62, 0.59, 0.0, 0.0, 0.0, 0.0, 0.0, 0.0, 0.01, 0.0, 0.0, 0.0, 0.0], "other_optical_frequencies_cm-1": [35, 38, 55, 65, 116, 184, 251, 259, 272, 284], "highest_polar_longitudinal_frequency_cm-1": 299}, "measured": ["Measured on CdSe0.25S0.75 (alloy, P63mc): refractive index 2.32 (film, transmission)."], "ground_state": {"method": "r²SCAN+rVV10", "program": "dft", "energy_above_hull_meV_per_atom": 2, "magnetic_order": "none"}, "notes_on_the_results": {"notes": ["The least direct gap is only 1.46 eV in r²SCAN+rVV10, whose gaps are usually too narrow, so the electronic permittivity and the figures that grow with it may be too large. In our tests r²SCAN's ε∞ was 7% above measurement in GaAs, but 29% in Cu₂O, whose band edge has d states.", "Of the 3.35 that the ions add to the mean permittivity, 0.64 comes from the vibration at 245 cm⁻¹ (kinetic energy 82% S and 13% Cd), 0.62 from that at 249 cm⁻¹ (81% S and 16% Cd) and 0.59 from that at 251 cm⁻¹ (80% S and 17% Cd). The lowest vibration that adds 0.1 or more is at 176 cm⁻¹ (71% Se and 27% Cd), and adds 0.55. The polar vibrations' mean frequency, weighted by what each adds and taken over inverse squares, is 210 cm⁻¹.", "The lowest optical vibration's kinetic energy is 72% Cd and 21% Se, and the highest one's 92% S."]}, "run_times": {"this_property": ["r²SCAN+rVV10 finite-difference Γ-point phonons with their ground state (16 atoms, 72 k-points): 4.0 min on 16 vCPUs (AMD EPYC).", "r²SCAN DFPT permittivity and Born charges with their ground state (16 atoms, 72 k-points, further k-points of its own for the field's response): 4.4 min on 16 vCPUs (Intel Xeon).", "Together these used 2.2 vCPU-hours."]}}